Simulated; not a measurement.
{"formula": "Y2SiO5", "space_group": "C2/c", "property": "point defect", "of": {"defect": "Pm on Y's site", "site": ["Y", "8f", 0.0367, 0.2446, 0.4653]}, "method": {"name": "HSE06 supercell at one k-point, with the atoms relaxed from where r²SCAN left them after a search in PBEsol, and corrected for its size, with r²SCAN's changes of energy in a larger supercell of 192 atoms, with the 4f electrons of Pm held in the core, as many as Pm³⁺ has", "program": "VASP 6.6.1, with our DFT code for the band gap and the permittivities, and pydefect 0.10.1 for the correction", "known_error": "This sort of defect wasn't checked systematically, but donors' levels deeper than 0.1 eV were 0.3 eV from measured ones on average, and anion vacancies' 0.5 eV; any level at which the 4f shell of Pm gains or loses an electron is missing, and so is any charge that needs one; those tests had no larger supercell and no relaxation in the hybrid."}, "notes": ["VASP then relaxed the perfect cell and four of the defect's structures in HSE06, on the same lattice. The perfect cell's atoms moved by up to 0.06 Å, which gained 0.08 eV, and the defect's structures were given the same moves beforehand. The valence-band top is the perfect cell's highest level, moved by r²SCAN's step from its k-point to the true top. The gap of 6.50 eV is HSE06's by our DFT code on r²SCAN's structure, less the 0.01 eV by which relaxing narrowed it at the cell's k-point.", "An electron that might trap itself beside it wasn't sought. An element's sites are numbered in the order in which the structure lists them.", "The remaining notes are on the crystal's structure and ground state.", "The gap in r²SCAN is typically 20 to 30% too narrow, by our tests."], "caution": "Some of these results are doubtful; see the notes after them.", "structure": {"cell": {"a": 14.431, "b": 6.739, "c": 10.426, "beta": 122.2}, "sites": [["Y", "8f", 0.0367, 0.2446, 0.4653], ["Y", "8f", 0.1416, 0.1234, 0.8352], ["Si", "8f", 0.1814, 0.4094, 0.3075], ["O", "8f", 0.0178, 0.0954, 0.8974], ["O", "8f", 0.0898, 0.4978, 0.1415], ["O", "8f", 0.1191, 0.2133, 0.3206], ["O", "8f", 0.2036, 0.1466, 0.6751], ["O", "8f", 0.2005, 0.4319, 0.9371]], "relaxed_in": "r²SCAN", "starting_structure": "a measured one from the Crystallography Open Database"}, "values": {"stable_charges": null, "transition_levels": null}, "ground_state": {"method": "r²SCAN", "program": "our DFT code", "energy_above_hull_meV_per_atom": 0, "magnetic_order": "none"}, "notes_on_the_results": {"notes": ["Charges from +2 to −2 were calculated, in a supercell of 96 atoms whose images lie 10.4 Å apart. There, at one mean-value k-point, away from Γ, VASP relaxed 97 defect structures with PBEsol, and then, with r²SCAN, the best at each charge that the defect held. A relaxation stops, often at its first step in the second functional, once it is predicted to gain under 4 meV more in the first or 8 meV in the second, and that gain is counted. One that runs out of steps may have up to 50 meV left. The size correction (after Kumagai and Oba) uses a static permittivity of 10.0 to 12.0 by axis. Each of two sites of Y had its own search through the charges. The numbers here are for the site Y1, on which the defect costs least in r²SCAN, to within 0.1 eV, in mid-gap.", "With r²SCAN, VASP also relaxed the states that are stable or nearly so in a larger supercell, of 192 atoms whose images lie 13.5 Å apart, and corrected them likewise. That changed their energies by −0.14 eV at +2, −0.02 eV at +1 and 0.00 eV at 0. HSE06 wasn't run in that cell, and its energies at those charges are given the same changes.", "Its levels in HSE06 aren't settled, since the study in r²SCAN, with self-interaction taken out, traps a hole on it, and the hybrid binds it less than that study does, and by under 0.6 eV if at all, starting from a structure from that study.", "Counting from the valence-band top, the study from r²SCAN's energies, in HSE06's gap of 6.51 eV on r²SCAN's structure, has (+2/+1) unsettled at 0.60 eV; (+1/0) at 0.99 eV. That study's energy at a charge of +1 isn't plain r²SCAN's, whose self-interaction tends to spread a carrier. The trapped hole's energy is taken from its orbital, as calculated in the same structure without that carrier. Not all of that study's levels are settled.", "These further numbers aren't settled. By HSE06's own states, at +2, +1 and 0, the metastable (+1/0) lies 0.52 eV above the valence-band top, and (+2/0) lies 0.87 eV above the valence-band top."]}, "run_times": {"this_property": ["Our DFT code, r²SCAN single point (32 atoms, 30 k-points): 17 s on 4 vCPUs (Intel Xeon 6975P-C).", "Our DFT code, HSE06 single point with band energies (32 atoms, 16 k-points, bands at 4 k-points): 2.1 min on 16 vCPUs (AMD EPYC).", "Our DFT code, r²SCAN single point with band energies (32 atoms, 60 k-points, bands at 4 k-points): 10 s on 16 vCPUs (AMD EPYC).", "Our DFT code, r²SCAN DFPT Γ-point phonons, permittivity and Born charges with their ground state (32 atoms, 30 k-points, further k-points of its own for the field's response): 86 s on 16 vCPUs (AMD EPYC).", "pydefect, finite-size charge corrections, 117 runs: 1 to 8 s each on 4 vCPUs, summing to 4.9 min.", "Its runs, timed or not, include those on the perfect crystal, and the semilocal search for the defect's structures."]}}